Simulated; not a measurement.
{"formula": "CaNiIrGe2", "space_group": "I-4m2", "property": "plasma frequency and Fermi velocity", "method": {"name": "r²SCAN", "program": "The DFT code and BoltzTraP2 26.3.1", "known_error": "In our tests on 28 metals, its plasma frequencies missed the measured ones by 13% in the median and were mostly too high, most of all in the magnets Fe and FeSn, at 1.7 and 2.6 times the measured."}, "notes": ["BoltzTraP2 interpolated the bands from 210 irreducible k-points. The sums over the Fermi surface are at 300 K, without spin–orbit coupling. The plasma frequency is Drude's, unscreened. All electrons are taken to have one mean free path λ, which isn't calculated. Correlations that make electrons heavier are left out.", "These are the figures of the magnetic order that is given, and can change much with that order."], "caution": "The crystal's structure or ground state is in some doubt; see the notes after the results.", "values": {"plasma_frequency_eV": 4.43, "rms_fermi_velocity_1e5_m_per_s": 5.65, "resistivity_times_mean_free_path_1e-16_ohm_m2": 14.6, "lowest_plasma_frequency_eV": 4.32, "highest_plasma_frequency_eV": 4.65, "resistivity_times_mean_free_path_along_best_axis_1e-16_ohm_m2": 14.6, "resistivity_times_mean_free_path_along_worst_axis_1e-16_ohm_m2": 14.7, "spin_polarisation_of_current_percent": 14}, "structure": {"cell": {"a": 4.061, "c": 10.439}, "sites": [["Ca", "2a", 0, 0, 0], ["Ni", "2c", 0, 0.5, 0.25], ["Ir", "2d", 0, 0.5, 0.75], ["Ge", "4e", 0, 0, 0.3752]], "relaxed_in": "r²SCAN", "starting_structure": "a calculated one from the Open Quantum Materials Database"}, "ground_state": {"method": "r²SCAN", "program": "dft", "energy_above_hull_meV_per_atom": 28, "magnetic_order": "ferromagnetic"}, "notes_on_the_results": {"notes": ["The plasma frequency is 4.32 eV in the ab plane and 4.65 along c, with a root mean square of 4.43.", "The resistivity times λ is 14.7 × 10⁻¹⁶ Ω m² in the ab plane and 14.6 along c, with a harmonic mean of 14.6.", "The mean plasma frequency is 3.35 eV for the majority spin and 2.91 eV for the minority spin, which add in squares. In these sums the two spins have 0.24 and 0.16 states per eV and atom, with root-mean-square velocities of 5.51 and 5.86 × 10⁵ m/s. With one relaxation time, the current's spin polarisation is 14%, in favour of the majority spin.", "The remaining notes are on the crystal's structure and ground state.", "DFT often gives a metal weak moments that the real one lacks, so this one's may not be real."]}, "run_times": {"this_property": ["r²SCAN single point with band energies (5 atoms, 1,152 k-points, bands at 89 k-points, spin-polarised): 34 s on 4 vCPUs (AMD EPYC).", "r²SCAN single point with band energies, 2 runs (5 atoms, 1,152 k-points, spin-polarised): 16 s (bands at 210 k-points) and 23 s (bands at 320 k-points) on 16 vCPUs (AMD EPYC).", "BoltzTraP2, band interpolation and Boltzmann transport, 2 runs (5 atoms, 7 bands): 10 s (89 irreducible k-points) and 10 s (210 irreducible k-points) on 4 vCPUs (AMD EPYC).", "Together these used 14 vCPU-minutes."]}}